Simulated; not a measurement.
{"formula": "Sn6SbTe3Se2", "space_group": "C2/m", "property": "Mössbauer parameters", "of": {"nucleus": "121Sb"}, "method": {"name": "r²SCAN+rVV10", "program": "dft", "known_error": "In our tests its isomer shifts missed 16 measured ones by 0.5 mm/s on average, and its quadrupole couplings missed 83 measured ones of various elements, three of them Sb's, by 10% in the median."}, "notes": ["The parameters are for atoms at rest. Velocities are for the γ ray of 37.13 keV. The coupling is eQVzz, for the ground level's tabulated quadrupole moment Q of −543 mb (Stone, IAEA, INDC(NDS)-0833, 2021).", "The isomer shift is against InSb, from the density at the nucleus by a straight line that is fitted to the measured shifts of 16 sites. In our tests that line put InSb itself at +0.47 mm/s, and not at zero. How well it ranks similar crystals hasn't been tested.", "Spin–orbit coupling is left out, which can move the gradients at and beside Sn, Sb and Te. In our tests it moved some heavy elements' by next to nothing, and Bi's in Bi₂Se₃ by over half."], "caution": "Some of these results are doubtful; see the notes after them.", "values": {"sites": {"Sb": {"isomer_shift_mm_per_s": -0.53, "quadrupole_coupling_mm_per_s": 1.87, "Vzz_1e21_V_per_m2": -4.27, "asymmetry": 0.72, "Vzz_axis": "at 56° to its shortest bond (to Sn)"}}}, "structure": {"cell": {"a": 7.548, "b": 13.09, "c": 7.544, "beta": 109.35}, "sites": [["Sn", "4i", 0.2544, 0, 0.7612], ["Sn", "8j", 0.2455, 0.1678, 0.234], ["Sb", "2a", 0, 0, 0], ["Te", "2d", 0, 0.5, 0.5], ["Te", "4h", 0, 0.162, 0.5], ["Se", "4g", 0, 0.3311, 0]], "relaxed_in": "r²SCAN+rVV10", "starting_structure": "a calculated one from the Alexandria database"}, "ground_state": {"method": "r²SCAN+rVV10", "program": "dft", "energy_above_hull_meV_per_atom": 39, "magnetic_order": "none"}, "notes_on_the_results": {"notes": ["At Sb, a coarser mesh of k-points changes the quadrupole coupling by 0.21 mm/s.", "By Löwdin's projections, Sb's valence shell holds 1.61 s and 3.49 p electrons, of which the p orbital along the axis of Vzz holds 1.19 electrons, and the two across it 1.15 each on average. These counts move charge from anions to cations, so they compare only between sites with like neighbours, and to about 0.03 electron. In our tests an imbalance of under 0.2 electron followed the gradient poorly. In a few test crystals an s electron was worth about −19 mm/s of shift, and a p electron +1."]}, "run_times": {"this_property": ["r²SCAN+rVV10 single point with electric field gradients, 2 runs (12 atoms): 17 s (294 k-points) and 25 s (576 k-points) on 16 vCPUs (AMD EPYC).", "r²SCAN+rVV10 single point (12 atoms, 294 k-points): 37 s on 16 vCPUs (Intel Xeon).", "Together these used 21 vCPU-minutes."]}}